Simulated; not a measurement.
{"formula": "FeOF3", "space_group": "P-1", "property": "magnetic ground state among collinear orders", "method": {"name": "r²SCAN+U+rVV10 (U = 2.5 eV on Fe)", "program": "dft", "known_error": "On oxides and halides with a U in our tests, it told rightly whether a magnet has a net moment or is an antiferromagnet in 158 of 184, missed measured ordered moments by 0.3 μB on average, and gave an order to 10 of 11 that really have none. Its competing phases and elements may have used one too. Put on one zero, their energies agreed within 0.13 meV per atom in nine of ten, but about one magnetic run in fifty ended in another state."}, "notes": ["The moments are spins alone, and a site's is that within a sphere whose radius is about 0.4 of its atom's shortest bond.", "A label such as F2 counts that element's sites, in the structure's order.", "In our tests on five chlorides and bromides, the gap in r²SCAN with a U was up to 1.5 eV too narrow. We have tested no fluoride, whose gap may be several eV too narrow."], "caution": "Some of these results are doubtful; see the notes after them.", "structure": {"cell": {"a": 3.848, "b": 6.019, "c": 6.687, "alpha": 104.13, "beta": 90.23, "gamma": 90.03}, "sites": [["Fe", "2i", -0.0002, 0.2508, -0.0013], ["O", "2i", 0.496, 0.102, 0.536], ["F", "2i", 0.001, 0.0525, 0.1903], ["F", "2i", 0.0015, 0.5514, 0.1928], ["F", "2i", 0.5001, 0.7487, 0.9981]], "relaxed_in": "r²SCAN+U+rVV10 (U = 2.5 eV on Fe)", "starting_structure": "a calculated one from the Alexandria database"}, "values": {"magnetic_order": "antiferromagnetic", "kind_of_order_is_decided_in_this_method": true, "net_moment_μB_per_formula_unit": 0.0, "site_moments_μB": {"Fe": [4.07, -4.07], "O": [0.57, -0.57], "F2": [0.17, -0.17]}, "list_of_orders": [{"order": "spins opposed in none of the Fe–Fe pairs at 3.00 Å, all at 3.86 Å and all at 6.71 Å", "energy_meV_per_magnetic_atom": -63}, {"order": "the ground state's order (spins opposed in half of the Fe–Fe pairs at 3.00 Å, all at 3.86 Å and none at 6.71 Å)", "energy_meV_per_magnetic_atom": -62}, {"order": "spins opposed in half of the Fe–Fe pairs at 3.00 Å, all at 3.86 Å and all at 6.71 Å", "energy_meV_per_magnetic_atom": -62}, {"order": "spins opposed in all of the Fe–Fe pairs at 3.00 Å, all at 3.86 Å and none at 6.71 Å", "energy_meV_per_magnetic_atom": -60}, {"order": "parallel spins", "energy_meV_per_magnetic_atom": 0}]}, "ground_state": {"method": "r²SCAN+U+rVV10", "program": "dft", "energy_above_hull_meV_per_atom": 64}, "notes_on_the_results": {"notes": ["By their coarse meshes of k-points, the list's energies can be several meV off.", "The crystal's structure is within 0.1 Å of space group P2/m.", "The crystal holds O₂ or O₃ units that are hardly reduced. They gain from oxygen's fitted energy without having reacted, so it looks more stable than it is.", "Spins are parallel out to 3.00 Å, and opposed in all of the Fe–Fe pairs at 3.02 Å and in all at 3.85 Å. The spins form (110) layers 1.6 Å apart, two up and two down. The pairs that F bridges at over 140° are Fe–F–Fe at 3.85 Å (179°), all opposed.", "This is the lowest state found from 22 collinear starts. The list's distances and energies, per Fe, are from rougher runs with fewer k-points, on the structure relaxed from parallel spins. With the two compared states relaxed and with the full k-points, this state lies 64 meV per Fe below parallel spins. The list leaves out further states, from −1.0 up."]}}